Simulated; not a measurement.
{"step": "Al(CH3CH(CH2)CH3)I* → AlI* + CH3CH(CH2)CH3*", "abbreviations": {"CH3CH(CH2)CH3": "isobutyl, C4H9"}, "face": "Al₃Ta(110)", "about": "Part of a network of reactions for the thermal atomic layer deposition of Al3Ta on itself. The slab was cut from the crystal at rev-vdW-DF2's lattice (a = 3.846, c = 8.550 Å), and is 8.1 Å thick, with its lowest 57% of atoms held and Al outermost. In rev-vdW-DF2 it had the lowest surface energy of 23 endings of 9 low-index faces that aren't polar, each in its smallest cell, at chemical potentials midway between those of the film's equilibria with its two neighbouring solids. In rev-vdW-DF2's tests of this slab with Cl, CO and an adatom, a finer k-mesh than the energies' moved an energy of adsorption by up to 0.01 eV (0.7%), a wider cell (where the site was the same) by 0.01 eV (0.6%), and more held layers by 0.04 eV (2.3%), where the percentages are of those energies' mean size.", "method": "Plane-wave PAW DFT in our DFT code. rev-vdW-DF2 made the structures and vibrations, from starts that learned potentials proposed, and r²SCAN+rVV10, optB88-vdW and RPBE are single points on those structures. optB88-vdW is close kin to rev-vdW-DF2, so their agreement shows little, and RPBE has no dispersion, so it binds large fragments too weakly. A star marks what is adsorbed. Each fragment is alone in its cell on a clean face, where a film that grows is crowded and rough. Energies are electronic, with no zero-point energy unless they say so. The slab is Al66Ta18, with its lowest 48 atoms held, in a cell of 1.40 nm² by 27.5 Å, with a dipole correction. Its k-mesh is 2×2 shifted for structures and 3×3 for energies, which are extrapolated from a Gaussian smearing of 0.2 eV. Each energy had a search for lower electronic states. rev-vdW-DF2's also tested for a magnet, and the other methods have spin only where it found one. Wavenumbers are with the slab held still, so by the reduced mass the stretch of a bond to one of its atoms is too low, by up to about half where that atom is much the lighter. Reactants and products are each at their lowest found, and apart, from runs that aren't among those timed here. Atoms count as bonded within 1.22 times the sum of their covalent radii plus 0.1 Å, and hollows of different stacking aren't told apart.", "search": "The learned potential PET-MAD began 18 scans and 40 guesses with the bonds half made, and refined the lowest, which it also tried at 24 other places. Another learned potential climbed from 32 copies of the lowest tops. DFT tried 3 of the lowest paths, and a lower one may exist. Moves between sites and conformers are taken to be faster than the step. One calculator jumped between all these structures, which is the likely cause of any warning on its trajectory's energy.", "known_errors": ["Against 15 barriers of small molecules on Ru, Rh, Ir and NiAl, derived from measurements (three are those of functionals that match molecular beams, one of them RPBE), the mean absolute error was 0.41 eV (46% of the mean size) in rev-vdW-DF2, 0.50 (55%) in r²SCAN+rVV10, 0.35 (39%) in optB88-vdW and 0.16 (18%) in RPBE. On average rev-vdW-DF2 put the 7 from the gas 0.56 eV (77%) too low, the 5 splittings on the surface 0.29 eV (31%) too low and the 3 recombinations 0.28 eV (22%) too high. In rev-vdW-DF2, 29 differences between them of over 0.2 eV (0.87 on average) were 58% off, and 86% had the right sign. So rev-vdW-DF2 missed our pass mark (0.2 eV and 25%, with differences under 50% off and 85% right in sign). RPBE met it. Trends between faces are barely tested. No measured case had a halogen, a precursor or a large ligand, or was on Mo or a silicide.", "In all 26 whole reactions that were checked against tabulated enthalpies (of metal halides, carbonyls and RuO₄), all four methods put the way from the gaseous precursor to the film too far uphill, by a mean 1.6 to 1.9 eV a molecule (47% to 57% of the mean size). Their spread doesn't show this error, and how it's shared among the steps is unknown.", "A random 162 steps were searched again on PET-MAD alone, about three times as hard and from another seed. In rev-vdW-DF2 its top was over 0.1 eV lower (about 14% of a typical barrier) in 24, and that much higher in 11. Only 10 of the lower ones were converged saddles that lead to the products, and those were at most 0.5 eV lower.", "As a test of the program alone, VASP made r²SCAN+rVV10 single points on the same structures for 1099 steps of smaller fragments without spin. Its barriers differed from our DFT code's by a mean 0.004 eV (0.6% of their mean size), and by at most 0.03."], "outcome": "The top is a saddle that was converged on DFT's forces, with a negative curvature along its mode. DFT relaxations from its two sides gave the structures before and after it. Those could stop at 0.05 eV/Å, so either may be a shelf and no true minimum.", "top_above_the_reactants_eV": {"rev-vdW-DF2": 0.68, "r²SCAN+rVV10": 0.72, "optB88-vdW": 0.68, "RPBE": 0.75, "range": "0.07 eV, 10% of their mean size (0.04 eV without RPBE)"}, "reaction_energy_eV": {"rev-vdW-DF2": 0.58, "r²SCAN+rVV10": 0.76, "optB88-vdW": 0.54, "RPBE": 0.55, "range": "0.22 eV, 36% of their mean size (0.22 eV without RPBE)", "signs": "agree"}, "rates": {"about": "By transition-state theory, at kT/h over the highest in free energy of the top and the two sides, with no tunnelling, diffusion or count of equivalent paths. Where two fragments meet, a constant is per site, and is to be multiplied by both coverages. The adsorbate's atoms vibrate harmonically on a rigid slab, with imaginary modes and those under 50 cm⁻¹ raised to that, which understates the entropy of what is loosely bound.", "°C": [200, 300, 400], "forward": {"rev-vdW-DF2_zero_point_change_to_the_top_eV": -0.02, "rev-vdW-DF2_prefactor_over_the_top_at_300_°C_per_s": "1.9e+12", "log10_rate_constant_per_s": {"rev-vdW-DF2": [5.2, 6.5, 7.3], "r²SCAN+rVV10": [4.8, 6.1, 7.0], "optB88-vdW": [5.2, 6.5, 7.3], "RPBE": [4.4, 5.8, 6.8], "range": [0.8, 0.7, 0.5], "range_without_RPBE": [0.4, 0.4, 0.3]}}, "backward": {"rev-vdW-DF2_zero_point_change_to_the_top_eV": -0.02, "rev-vdW-DF2_prefactor_over_the_top_at_300_°C_per_s": "2.3e+12", "log10_rate_constant_per_s": {"rev-vdW-DF2": [11.5, 11.7, 11.8], "r²SCAN+rVV10": [13.0, 12.9, 12.8], "optB88-vdW": [11.1, 11.4, 11.5], "RPBE": [10.3, 10.7, 11.0], "range": [2.7, 2.2, 1.8], "range_without_RPBE": [1.9, 1.5, 1.3]}}}, "in_rev-vdW-DF2": {"apart": {"Al(CH3CH(CH2)CH3)I*": "Al to 4 Al and 1 Ta; I to 1 Al", "AlI*": "Al to 4 Al and 1 Ta; I to 1 Al", "CH3CH(CH2)CH3*": "C to 1 Al"}, "along_the_path": {"before": {"eV_against_the_top_on_the_structures_mesh": -0.62, "parting_Al1–C2_Å": 1.99, "bonded": "Al to 4 Al and 1 Ta; I to 1 Al"}, "top": {"eV_against_the_top_on_the_structures_mesh": 0.0, "parting_Al1–C2_Å": 2.8, "bonded": "Al to 4 Al and 1 Ta; C to 1 Al"}, "after": {"eV_against_the_top_on_the_structures_mesh": -0.03, "parting_Al1–C2_Å": 3.31, "bonded": "Al to 3 Al and 1 Ta; C to 1 Al"}}, "at_the_top": {"bonds_to_the_slab_Å": {"Al1–Ta(s)": [2.57], "Al1–Al(s)": [2.79, 2.88, 2.9, 3.09], "C2–Al(s)": [2.08]}, "own_bonds_Å": {"C2–C5": 1.54, "C5–C7": 1.53, "C5–C11": 1.53, "Al1–I15": 2.53}, "bader_charge_e": -0.68, "bader_charges_e": {"Al1": 0.78, "C2": -0.7, "C5": 0.07, "C7": 0.01, "C11": 0.02, "I15": -0.69}, "work_function_eV": {"clean": 4.01, "with_it": 3.98}, "d_band_centre_of_the_bonded_atoms_when_clean_eV": 0.47, "largest_move_of_a_slab_atom_Å": 0.31, "wavenumbers_cm-1": "55i 5 21 41 75 83 86 126 131 170 227 237 270 366 393 403 526 587 796 893 917 944 967 1040 1137 1147 1178 1260 1311 1340 1361 1386 1427 1432 1442 1451 2734 2862 2893 2901 2933 2963 2987 2994 3012", "structure_Å": "Al1 0.00 0.00 1.31; C2 1.52 -2.11 2.37; H3 2.02 -3.08 2.57; H4 0.48 -2.28 2.70; C5 2.17 -1.04 3.27; H6 1.73 -0.04 3.05; C7 3.67 -0.90 3.04; H8 4.12 -0.20 3.76; H9 3.90 -0.51 2.04; H10 4.18 -1.87 3.16; C11 1.87 -1.33 4.75; H12 2.29 -0.55 5.41; H13 2.33 -2.30 5.03; H14 0.79 -1.40 4.94; I15 -1.38 0.55 3.37; Ta(s) 0.26 0.08 -1.24; Al(s) 1.68 -2.13 0.30; Al(s) -1.12 2.29 -0.02; Al(s) -1.16 -2.13 -0.06; Al(s) 1.65 2.26 0.02"}}, "notes": ["In r²SCAN+rVV10 the top lies below the reactants or the products, so the barrier is only the rise to the higher of those."], "notes_on_the_results": {"doubts": ["AlI* moves an atom of the slab by 0.86 Å, so it doesn't simply lie on the face as that was cut."]}, "run_times": ["a search for a fragment's poses with the learned potential PET-MAD (99 atoms): 795 s on 16 vCPUs (AMD EPYC).", "a search for a step's saddles with the learned potential PET-MAD (99 atoms): 1,664 s on 16 vCPUs (Intel Xeon).", "rev-vdW-DF2 search for a saddle and its ends in our DFT code, with the learned potential PET-MAD choosing the steps, 2 runs (99 atoms): 324 to 601 s each on 16 vCPUs (AMD EPYC).", "rev-vdW-DF2 relaxation of a slab in our DFT code (84 atoms): 35 s on 16 vCPUs (AMD EPYC).", "rev-vdW-DF2 single point on a slab in our DFT code, with a search for lower electronic states, 3 runs (84 to 99 atoms): 17 to 265 s each on 16 vCPUs (AMD EPYC).", "r²SCAN+rVV10 single point on a slab in our DFT code, with a search for lower electronic states, 2 runs (84 to 99 atoms): 101 to 384 s each on 16 vCPUs (AMD EPYC, Intel Xeon).", "optB88-vdW single point on a slab in our DFT code, with a search for lower electronic states, 2 runs (84 to 99 atoms): 38 to 62 s each on 16 vCPUs (AMD EPYC).", "RPBE single point on a slab in our DFT code, with a search for lower electronic states, 2 runs (84 to 99 atoms): 43 to 111 s each on 16 vCPUs (AMD EPYC, Intel Xeon).", "searches for saddles and their ends with a learned potential, and not DFT (99 atoms): 69 s on one shared H100.", "rev-vdW-DF2 force constants of an adsorbate by finite differences in our DFT code, 3 runs (99 atoms): 688 to 1,347 s each on 16 vCPUs (Intel Xeon)."]}